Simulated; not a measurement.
{"formula": "Cs2CdCl3F", "space_group": "Immm", "property": "relaxed structure and formation energy", "method": {"name": "r²SCAN+rVV10", "program": "dft"}, "notes": ["A learned potential took the relaxation's first steps, and DFT finished it. No distortion of lower symmetry was looked for, except any that an order of spins or orbitals brings, so the crystal may be unstable against one.", "The hull is built from a list of measured and predicted phases of these elements, in the same method. Most of those were relaxed by a learned potential and then loosely by DFT, which in a few left the potential's cell as it was.", "A label such as Cl1 counts that element's sites, in the structure's order.", "The formation energy is relative to bcc Cs, hcp Cd, Cl₂ molecules and F₂ molecules.", "Our list of phases has no other structure of this formula, so none was compared.", "The gap of a halide in r²SCAN+rVV10 is typically 25 to 35% too narrow, by our tests."], "values": {"formation_energy_eV_per_atom": -2.199, "energy_above_hull_meV_per_atom": 23, "cohesive_energy_eV_per_atom": 3.3, "band_gap_eV": 4.13, "gap_is_direct": false, "least_direct_gap_eV": 4.48, "density_g_per_cm3": 4.08, "volume_Å3_per_atom": 29.3, "magnetic_order": "none", "dimensions_of_bonding": 3, "is_polar": false, "nearest_neighbours_Å": {"Cd–F": 2.26, "Cd–Cl": 2.62, "Cs–Cl": 3.36}, "neighbours": {"Cs": "7 Cl (2 at 3.36, 1 at 3.47 and 4 at 3.48 Å) and 2 F at 3.64 Å", "Cd": "2 F at 2.26 Å (180° apart) and 4 Cl (2 at 2.62 and 2 at 2.65 Å) [CdF₂Cl₄ octahedron]", "Cl1": "2 Cd at 2.65 Å (180° apart) and 4 Cs at 3.36 Å", "Cl2": "1 Cd at 2.62 Å and 5 Cs (1 at 3.47 and 4 at 3.48 Å)", "F": "2 Cd at 2.26 Å (180° apart) and 4 Cs at 3.64 Å"}, "lowest_mixture_of_other_formulas": [{"formula": "Cs2CdCl4", "space_group": "I4/mmm", "share_of_atoms": 0.667, "formation_energy_eV_per_atom": -2.007}, {"formula": "CsCdF3", "space_group": "Pm-3m", "share_of_atoms": 0.238, "formation_energy_eV_per_atom": -2.777, "structure_is_from": "the Materials Project"}, {"formula": "CsCl", "space_group": "Pm-3m", "share_of_atoms": 0.095, "formation_energy_eV_per_atom": -2.341, "structure_is_from": "the Materials Project"}], "energy_above_that_mixture_meV_per_atom": 23}, "structure": {"cell": {"a": 4.511, "b": 5.296, "c": 17.171}, "sites": [["Cs", "4i", 0, 0, 0.3548], ["Cd", "2a", 0, 0, 0], ["Cl", "2d", 0.5, 0, 0.5], ["Cl", "4i", 0, 0, 0.1527], ["F", "2b", 0, 0.5, 0.5]], "relaxed_in": "r²SCAN+rVV10", "before_relaxation": {"source": "a calculated one from the Alexandria database", "space_group": "Immm", "cell": {"a": 4.665, "b": 5.403, "c": 17.416}, "sites": [["Cs", "4i", 0, 0, 0.3563], ["Cd", "2a", 0, 0, 0], ["Cl", "2d", 0.5, 0, 0.5], ["Cl", "4i", 0, 0, 0.1506], ["F", "2b", 0, 0.5, 0.5]]}}, "notes_on_the_results": {"notes": ["Through its 4 Cl and 2 F, Cd shares corners with 4 Cd (Cd–F/Cl–Cd 180°). That count leaves out Cs.", "No moments survive from a start with parallel spins.", "The band gap is indirect, from the zone-boundary point k = (0.5, 0.5, 0) to Γ. The least direct gap lies at Γ. Here k is in the reciprocal axes of the conventional cell."], "on_the_method": {"known_error": "On compounds with a large volume per atom in our tests, it missed measured formation enthalpies by 0.06 eV per atom and volumes by 1.7% on average. Its competing phases and elements may have used any of our builds. Put on one zero, their energies agreed within 0.13 meV per atom in nine of ten, but about one magnetic run in fifty ended in another state."}}, "run_times": {"relaxation_and_ground_state": ["The learned potential PET-MAD, first guess at the structure, which DFT may not use (7 atoms): 19 s on 4 vCPUs (AMD EPYC).", "r²SCAN+rVV10 single point, 2 runs (7 atoms): 9 s (48 k-points, spin-polarised) and 9 s (240 k-points) on 4 vCPUs (AMD EPYC).", "r²SCAN+rVV10 relaxation (7 atoms, 48 k-points, 5 steps): 9 s on 4 vCPUs (AMD EPYC).", "r²SCAN+rVV10 single point with band energies, 2 runs (7 atoms, 64 k-points): 5 s (bands at 19 k-points) and 8 s (bands at 79 k-points) on 4 vCPUs (AMD EPYC).", "Together these used 3.9 vCPU-minutes."]}}